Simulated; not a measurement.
{"formula": "Mg2GeBr6", "space_group": "P-31m", "property": "effective masses", "method": {"name": "r²SCAN+rVV10 without spin–orbit coupling or phonons, as the bare bands' conductivity masses, averaged over each edge's carriers at 300 K", "program": "The DFT code and BoltzTraP2 26.3.1", "known_error": "In our tests against HSE06 with spin–orbit coupling, r²SCAN's mean masses were 8% off for the electrons of 12 semiconductors and 13% off for the holes of nine, which were mostly too light."}, "notes": ["A carrier's mass is the harmonic mean over directions.", "The distance to the next band is the least at one k-point, among the states within 0.1 eV of the edge.", "The remaining notes are on the crystal's structure and ground state.", "The gap of a halide in r²SCAN+rVV10 is typically 25 to 35% too narrow, by our tests."], "structure": {"cell": {"a": 6.75, "c": 6.274}, "sites": [["Mg", "2c", "1/3", "2/3", 0], ["Ge", "1a", 0, 0, 0], ["Br", "6k", 0.3475, 0, 0.243]], "relaxed_in": "r²SCAN+rVV10", "starting_structure": "a calculated one from the Alexandria database"}, "values": {"electron_mass_mₑ": 0.82, "electron_masses_by_direction_mₑ": {"in the ab plane": 0.57, "along c": 6.7}, "electron_density_of_states_mass_mₑ": 1.2, "effective_density_of_conduction_states_at_300_K_per_cm3": 3.1e+19, "conduction_bottom_at": "A", "distance_to_the_next_conduction_band_eV": 0.36, "hole_mass_mₑ": 1.6, "hole_masses_by_direction_mₑ": {"in the ab plane": 2.1, "along c": 1.1}, "hole_density_of_states_mass_mₑ": 2.0, "effective_density_of_valence_states_at_300_K_per_cm3": 7.1e+19, "valence_top_at": "A", "distance_to_the_next_valence_band_eV": 1.34}, "ground_state": {"method": "r²SCAN+rVV10", "program": "dft", "energy_above_hull_meV_per_atom": 10, "magnetic_order": "none"}, "run_times": {"this_property": ["r²SCAN+rVV10 single point with band energies (9 atoms, 4×4×4 k-mesh, bands at 37 k-points): 8 s on 4 vCPUs (AMD EPYC).", "r²SCAN+rVV10 single point with band energies, 4 runs (9 atoms, 4×4×4 k-mesh): from 6 s (bands at 107 k-points) to 12 s (bands at 320 k-points) on 16 vCPUs, summing to 36 s.", "BoltzTraP2, band interpolation and Boltzmann transport (9 atoms, 4 bands, 284 irreducible k-points): 5 s on 4 vCPUs (Intel Xeon).", "Together these used 10 vCPU-minutes."]}}